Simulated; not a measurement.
{"formula": "YNiGa3Ge", "space_group": "I4mm", "property": "Bader charges", "method": {"name": "r²SCAN, with Bader's analysis of the density", "program": "our DFT code", "known_error": "In our tests on over 100 crystals, our DFT code's and VASP's mean charges of an element differed by 0.01 e in the median, and by about 0.3 e at most, in perchlorates, where our DFT code's match a calculation with all the electrons."}, "notes": ["Sites are numbered by element in the order of the structure's list, and are given only where an element's atoms differ by 0.05 e or more.", "A Bader charge is not an oxidation state: in a salt it's usually smaller, and in an alloy it also counts how the atoms share the space.", "Our own script averages the atoms' charges, and gives any maximum of the density on a bond between two like atoms of a non-metal or metalloid to those atoms.", "Electrons between the atoms, as in an electride, count as an atom's unless the density has a maximum there."], "structure": {"cell": {"a": 4.171, "c": 23.908}, "sites": [["Y", "2a", 0, 0, 0], ["Y", "2a", 0, 0, 0.2978], ["Ni", "2a", 0, 0, 0.1437], ["Ni", "2a", 0, 0, 0.8612], ["Ga", "4b", 0, 0.5, 0.0898], ["Ga", "4b", 0, 0.5, 0.1977], ["Ga", "4b", 0, 0.5, 0.4034], ["Ge", "2a", 0, 0, 0.4947], ["Ge", "2a", 0, 0, 0.7672]], "relaxed_in": "r²SCAN", "starting_structure": "a calculated one from the Materials Project"}, "values": {"mean_charges_e": {"Y": 1.62, "Ni": -0.68, "Ga": -0.02, "Ge": -0.88}, "charges_of_unlike_sites_e": {"Y1": 1.55, "Y2": 1.69, "Ni1": -0.59, "Ni2": -0.77, "Ga1": -0.06, "Ga2": 0.09, "Ga3": -0.1}, "mean_basin_volumes_Å3": {"Y": 15.3, "Ni": 14.9, "Ga": 17.2, "Ge": 22.3}}, "ground_state": {"method": "r²SCAN", "program": "our DFT code", "energy_above_hull_meV_per_atom": 24, "magnetic_order": "none"}, "run_times": {"this_property": ["Our DFT code, r²SCAN single point with Bader charges (12 atoms, 576 k-points): 82 s on 4 vCPUs (AMD EPYC)."]}}